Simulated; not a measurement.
{"formula": "MgS", "space_group": "R3m", "property": "point defect", "of": {"defect": "F on S's site", "site": ["S", "3a", 0, 0, 0.5282]}, "method": {"name": "DD-RSH-CAM supercell at one k-point, with the atoms held where r²SCAN left them after a search in PBEsol, and corrected for its size", "program": "VASP 6.6.1, with our DFT code for the band gap and the permittivities, and pydefect 0.10.1 for the correction", "known_error": "Seventeen donors' levels were 0.19 eV from measured ones on average, but the six deeper than 0.1 eV were 0.4 off and the worst 1.7."}, "notes": ["Only the nearest neighbours are listed, so longer bonds may be left out.", "The remaining notes are on the crystal's structure and ground state.", "The gap in r²SCAN is typically 20 to 30% too narrow, by our tests."], "caution": "Some of these results are doubtful; see the notes after them.", "values": {"host_band_gap_eV": 5.6, "stable_charges": [1, 0, -1], "transition_levels": [{"charges": "+1/0", "above_valence_band_eV": 4.43, "below_conduction_band_eV": 1.17}, {"charges": "0/-1", "above_valence_band_eV": 4.66, "below_conduction_band_eV": 0.94}]}, "structure": {"cell": {"a": 4.019, "c": 29.198}, "sites": [["Mg", "3a", 0, 0, 0], ["Mg", "3a", 0, 0, 0.2217], ["Mg", "3a", 0, 0, 0.4442], ["S", "3a", 0, 0, 0.084], ["S", "3a", 0, 0, 0.306], ["S", "3a", 0, 0, 0.5282]], "relaxed_in": "r²SCAN", "starting_structure": "a calculated one from the Alexandria database"}, "ground_state": {"method": "r²SCAN", "program": "our DFT code", "energy_above_hull_meV_per_atom": 26, "magnetic_order": "none"}, "notes_on_the_results": {"notes": ["Charges from +1 to −1 were calculated, in a supercell of 48 atoms whose images lie 10.6 Å apart. There, at one mean-value k-point, away from Γ, VASP relaxed 14 defect structures with PBEsol, and then, with r²SCAN, the best at each charge that the defect held. A relaxation stops, often at its first step in the second functional, once it is predicted to gain under 4 meV more in the first or 8 meV in the second, and that gain is counted. One that runs out of steps may have up to 50 meV left. The size correction (after Kumagai and Oba) uses a static permittivity of 6.2 to 6.5 by axis. Of three sites it is on the one that is lowest at a charge of +1, by 0.03 and 0.07 eV in PBEsol. Its other charges were started only there, and on another site its levels may differ.", "VASP then ran DD-RSH-CAM on three of the defect's structures and on the perfect cell, with the atoms held. Those are the states that were stable in r²SCAN or might become so, and the hybrid hasn't tested any other charge. The valence-band top is the perfect cell's highest level, moved by r²SCAN's step from its k-point to the true top, and the gap of 5.6 eV is DD-RSH-CAM's by our DFT code. DD-RSH-CAM's share of exact exchange falls from 100% at short range to 27% at long range, which is the inverse of the crystal's electronic permittivity, and is half way between at 0.4 Å.", "As the Fermi level rises through the gap, the defect's charge goes from +1 to 0, then −1. (+1/0) lies 4.43 eV above the valence-band top and 1.17 eV below the conduction-band bottom. (0/−1) lies 4.66 eV above the valence-band top and 0.94 eV below the conduction-band bottom.", "Counting from the valence-band top, the study from r²SCAN's energies, in HSE06's gap of 4.5 eV, has (+1/0) at 3.70 eV; (0/−1) at 3.98 eV. That puts (+1/0) 0.83 eV and (0/−1) 0.55 eV below HSE06's conduction-band bottom.", "At a charge of +1, it has 3 Mg at 2.13 to 2.16 Å, where S had 4 Mg at 2.45 Å (of which 1 Mg is now 4.08 Å away), and lies 0.5 Å off the site, and one Mg atom has moved 1.1 Å away from the defect's site. At a charge of 0, with one unpaired electron, it has 3 Mg at 2.06 to 2.10 Å, where S had 4 Mg at 2.45 Å (of which 1 Mg is now 3.37 Å away), and lies 0.9 Å off the site. At a charge of −1, it has 3 Mg at 2.00 to 2.09 Å, where S had 4 Mg at 2.45 Å (of which 1 Mg is now 3.54 Å away), and lies 1.4 Å off the site.", "The charge 0 is stable by only 0.12 eV, which is within this method's error, so it may not be stable at all.", "The remaining notes are on the crystal's structure and ground state.", "The crystal lies 26 meV per atom above another structure of this formula, a measured one (COD 9008672) in space group Fm-3m."]}, "run_times": {"this_property": ["Our DFT code, r²SCAN DFPT permittivity and Born charges with their ground state (6 atoms, 100 k-points, further k-points of its own for the field's response): 22 s on 4 vCPUs (AMD EPYC).", "Our DFT code, RPA@r²SCAN dielectric matrix at one q-point with its ground state (6 atoms, 4 k-points, 1,222 empty bands, 150 eV screening cutoff): 11 s on 16 vCPUs (AMD EPYC).", "Our DFT code, DD-RSH-CAM single point (6 atoms, 49 k-points): 18 s on 16 vCPUs (AMD EPYC).", "Our DFT code, DD-RSH-CAM's screened stand-in single point with band energies (6 atoms, 49 k-points, bands at 1 k-point): 23 s on 16 vCPUs (AMD EPYC).", "Our DFT code, r²SCAN single point (6 atoms, 100 k-points): 4 s on 4 vCPUs (AMD EPYC).", "Our DFT code, HSE06 single point with band energies (6 atoms, 49 k-points, bands at 1 k-point): 17 s on 16 vCPUs (AMD EPYC).", "Our DFT code, r²SCAN single point with band energies (6 atoms, 147 k-points, bands at 4 k-points): 5 s on 4 vCPUs (AMD EPYC).", "Our DFT code, r²SCAN DFPT Γ-point phonons, permittivity and Born charges with their ground state (6 atoms, 100 k-points, further k-points of its own for the field's response): 11 s on 16 vCPUs (AMD EPYC).", "pydefect, finite-size charge corrections, 14 runs: 2 to 3 s each on 4 vCPUs (AMD EPYC), summing to 29 s.", "Its runs, timed or not, include those on the perfect crystal, and the semilocal search for the defect's structures."]}}